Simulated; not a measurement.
{"formula": "Ca5P8", "space_group": "C2/m", "property": "point defect", "of": {"defect": "Ge on P's site", "site": ["P", "4i", 0.4475, 0, 0.3366]}, "method": {"name": "DD-RSH-CAM supercell at one k-point, with the atoms held where r²SCAN left them after a search in PBEsol, and corrected for its size", "program": "VASP 6.6.1, with our DFT code for the band gap and the permittivities, and pydefect 0.10.1 for the correction", "known_error": "Four deep acceptors' levels were 0.4 to 1.2 eV deeper than measured."}, "notes": ["Charges from +1 to −1 were calculated, in a supercell of 52 atoms whose images lie 10.9 Å apart. There, at one mean-value k-point, away from Γ, VASP relaxed nine defect structures with PBEsol, and then, with r²SCAN, the best at each charge that the defect held. A relaxation stops, often at its first step in the second functional, once it is predicted to gain under 4 meV more in the first or 8 meV in the second, and that gain is counted. One that runs out of steps may have up to 50 meV left. The size correction (after Kumagai and Oba) uses a static permittivity of 13.9 to 18.7 by axis. Of three sites it is on the one that is lowest at a charge of −1, by 1.62 and 1.64 eV in PBEsol. Its other charges were started only there, and on another site its levels may differ.", "Only the nearest neighbours are listed, so longer bonds may be left out.", "The remaining notes are on the crystal's structure and ground state.", "The gap in r²SCAN is typically 20 to 30% too narrow, by our tests."], "structure": {"cell": {"a": 6.911, "b": 11.901, "c": 7.487, "beta": 108.2}, "sites": [["Ca", "2a", 0, 0, 0], ["Ca", "4g", 0, 0.325, 0], ["Ca", "4h", 0, 0.1654, 0.5], ["P", "4i", 0.2784, 0, 0.7422], ["P", "4i", 0.4475, 0, 0.3366], ["P", "8j", 0.2315, 0.3476, 0.7401]], "relaxed_in": "r²SCAN", "starting_structure": "a calculated one from the Materials Project"}, "values": {"host_band_gap_eV": 1.98, "stable_charges": [1, -1], "transition_levels": [{"charges": "+1/-1", "above_valence_band_eV": 0.2, "below_conduction_band_eV": 1.78}]}, "ground_state": {"method": "r²SCAN", "program": "our DFT code", "energy_above_hull_meV_per_atom": 0, "magnetic_order": "none"}, "notes_on_the_results": {"notes": ["VASP then ran DD-RSH-CAM on two of the defect's structures and on the perfect cell, with the atoms held. Those are the states that were stable in r²SCAN or might become so, and the hybrid hasn't tested any other charge. The valence-band top is the perfect cell's highest level, moved by r²SCAN's step from its k-point to the true top, and the gap of 2.0 eV is DD-RSH-CAM's by our DFT code. DD-RSH-CAM's share of exact exchange falls from 100% at short range to 12% at long range, which is the inverse of the crystal's electronic permittivity, and is half way between at 0.4 Å.", "As the Fermi level rises through the gap, the defect's charge goes from +1 to −1. (+1/−1) lies 0.20 eV above the valence-band top and 1.78 eV below the conduction-band bottom. It takes more than one electron at once (negative U), and there the charge 0 lies 0.16 eV higher by a hydrogen-like estimate.", "Counting from the valence-band top, the study from r²SCAN's energies, in HSE06's gap of 1.9 eV, has (+1/−1) at 0.20 eV. That puts (+1/−1) 1.68 eV below HSE06's conduction-band bottom.", "At a charge of −1, it has 4 P at 2.31 to 2.39 Å, where P had 4 P at 2.15 to 2.32 Å. At a charge of +1, it has 3 P at 2.25 Å, where P had 4 P at 2.15 to 2.32 Å (of which 1 P is now 3.03 Å away), and lies 0.3 Å off the site."]}, "run_times": {"this_property": ["Our DFT code, r²SCAN DFPT permittivity and Born charges with their ground state (13 atoms, 84 k-points, further k-points of its own for the field's response): 34 s on 16 vCPUs (Intel Xeon).", "Our DFT code, RPA@r²SCAN dielectric matrix at one q-point with its ground state (13 atoms, 3 k-points, 1,220 empty bands, 150 eV screening cutoff): 42 s on 16 vCPUs (Intel Xeon).", "Our DFT code, DD-RSH-CAM single point (13 atoms, 63 k-points): 2.7 min on 16 vCPUs (Intel Xeon).", "Our DFT code, DD-RSH-CAM's screened stand-in single point with band energies (13 atoms, 63 k-points, bands at 5 k-points): 3.2 min on 16 vCPUs (AMD EPYC).", "Our DFT code, r²SCAN single point (13 atoms, 32 k-points): 10 s on 4 vCPUs (AMD EPYC).", "Our DFT code, HSE06 single point with band energies (13 atoms, 63 k-points, bands at 5 k-points): 3.4 min on 16 vCPUs (AMD EPYC).", "Our DFT code, r²SCAN single point with band energies (13 atoms, 63 k-points, bands at 4 k-points): 10 s on 4 vCPUs (AMD EPYC).", "Our DFT code, r²SCAN DFPT Γ-point phonons, permittivity and Born charges with their ground state (13 atoms, 84 k-points, further k-points of its own for the field's response): 61 s on 16 vCPUs (AMD EPYC).", "pydefect, finite-size charge corrections, 12 runs: 2 to 3 s each on 4 vCPUs, summing to 29 s.", "Its runs, timed or not, include those on the perfect crystal, and the semilocal search for the defect's structures."]}}